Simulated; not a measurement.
{"film": "amorphous Ga–Zn oxide (Ga:Zn = 2:1)", "defect": "a proton", "series": "Protons in whole cells of amorphous In–Ga–Zn oxides, from film to film", "method": "Plane-wave PAW DFT in our DFT code, at the one k-point (¼, ¼, ¼) and at the film's own fixed lattice. r²SCAN found the structures, with the middle of a smooth cutoff at 330 eV in the searches and then at 540 eV. HSE06, DD-PBE0 and HISS are single points at those structures, at 510 eV. DD-PBE0 has 1/ε∞ = 0.313 of exact exchange, by the film's calculated ε∞, and HISS is a double range-separated hybrid. An even number of electrons was relaxed without spin, and then tested for a lower magnetic state in r²SCAN, but not in the hybrids. \"HSE06, relaxed\" has each structure converged again in HSE06. The search alone was at the k-point (½, ½, ½). A site is named by the metals about its O in the perfect film. The proton was relaxed from three starts on every O, and from more on the lower ones, with no anneal of the film. The hydride was relaxed in holes throughout the cell, and again about the lowest. A minimum or a hop wasn't kept if its atoms that move over 0.5 Å are 20 or more, and form a chain across the cell, and so join their own images. A glass can relax for good when it's disturbed. So at low or limiting minima the defect was undone and the film relaxed, and any gain of over 0.05 eV was added back there, and at each minimum that is nearer to that film than to the first. That test can miss a gain, so a low site may still owe some of its depth to one. It can also find a gain that a form hadn't taken, which puts that form too high. At −1, H was also searched throughout the cell as a hydroxyl beside two electrons that metals trap, mostly by drawing two metals together as the O between them made way. That search was at (¼, ¼, ¼), and passed over any form whose undoing left the glass itself lower. Each such form has its own correction for images. It had no hops, so how fast it arises is unknown. Hops between those minima were then tried in rounds, the likeliest to carry the flow first, by nudged elastic bands or from guessed saddles, and each saddle was converged and relaxed down both sides. It gets the lesser of their gains, and lies no lower than either. A converged elastic band also joins its own ends, at its top, and a low one that failed to was run longer, with twice the images. A band can step over a narrow saddle or a gain, or pass through a minimum or a hop that spans the cell, and so may join its ends too low. The search paired only minima whose O lie within 3.5 Å in the perfect film, and tried at most two hops between two O. But the film can shift two O together, so a last stage also allowed pairs whose O lie further apart, and any hop that was guessed to be low. It tried those that were likely to lower the way across, in up to six rounds. The long-range barrier is the top of the lowest way that was found from a site to its own periodic image, over the cell's lowest site, without the zero-point energy. The diffusivity D is that of one defect in equilibrium on the whole periodic network, as the mean of three axes. The search aims at the lowest way in any direction, so D is often that of one channel, which repeats from cell to cell. Rates are from harmonic transition-state theory with quantum modes and no thermal expansion, times Skodje and Truhlar's tunnelling factor for a parabolic barrier. A prefactor is one saddle's rate divided by exp(−barrier/kT), so it includes the zero-point energy, which the barrier leaves out. Every method's rate has r²SCAN's prefactor, in which any other mode within 15 cm⁻¹ of zero counts as 15. The modes are the whole cell's, at the search's settings. A site's share of the time includes its vibrations' free energy, and a rate from the lowest site counts only for that site's share. Only the sites and saddles that matter most were converged at 540 eV, and have their own hybrids and modes. The rest keep the search's energies, moved as those moved on average, though a hybrid can reorder them by a few tenths of an eV. A linear fit of ours, of the hybrids' energies to interatomic distances, then picked any further minima of charge +1 that a hybrid might put under the lowest, and up to three of those were converged too. One was passed over if it lay in another relaxed film, or if its own or a neighbour's undoing showed a gain in r²SCAN, or by that fit one of over half its depth in a hybrid. No value is the fit's. It also picked saddles to converge, where their assumed heights made a hybrid's way across seem too low or too high. A step's free energy is never taken as lower than that of either end. Where unconverged minima more than halved D in that way, the weightiest were converged too. A missed hop would make D too low, and a missed deeper site too high. A real film also has rarer and deeper sites than one cell, and other defects that trap, so fewer defects should move more slowly there. A formation energy has the Fermi level at the same method's conduction edge, with the atoms at rest, counts O from ½O₂ and H from ½H₂, and has Kumagai and Oba's correction for a charge's images, as the mean over the cell's converged structures at that charge. The level is the Fermi level at which the lowest forms that were found at the two charges tie, wherever they lie in the cell. It's counted from that edge, so one in the gap is negative. D at the edge is for the Fermi level at the conduction edge, if the proton freely becomes the cell's lowest hydride or, where that was searched, its lowest hydroxyl beside two trapped electrons, which are assumed not to move. It counts H's own three modes in each. A hydride can in fact hop, which may raise it by several decades where the (+1/−1) level is in the gap, while a lower form at −1 would lower it. In, Ga and Zn count as bonded to O within 2.65, 2.35 and 2.5 Å, and to H within 2.45, 2.2 and 2.25. A bond to O is broken or made if it passes that by 0.15 Å on both sides.", "film's_making": "The film is modelled by 8 cubic, periodic and stoichiometric cells of 168 atoms, with no surface and no hydrogen of their own. A learned potential cooled each from a melt, at 10 K/ps from 1,900 to 700 K, at no pressure. r²SCAN relaxed the cells to zero pressure, though a cube keeps a shear stress of about 1 GPa, and aged them: it put a vacancy (neutral, and +2) or a proton at each O, or a hydride beside each metal atom, relaxed, undid that and relaxed again, and kept any form that was over 0.04 eV lower with no O–O or metal–metal bond. A wider search can still find lower ones. A sputtered or ALD film isn't made so, and its structure may differ.", "known_errors": "In six cells of different compositions, r²SCAN's search went on with more starts at every O and about 70% more hops, but within its limits on which minima it pairs. That moved the barrier by at most 0.04 eV (3%), and D at 300 °C by at most 0.4 of a decade. An anneal by a learned potential, of 32 ps at up to 900 K, then led to a deeper site in two, by 0.12 and 0.18 eV (9 and 15% of the barrier, and about a decade in D), or in all six, by up to 0.5, if changes that span the cell count. In 14 cells the lowest site and the two weightiest saddles were converged again in a cell eight times as large, in r²SCAN at the lower cutoff and with no new search. The heights of 27 saddles moved by 0.12 eV (root mean square; 9% of the mean barrier), and by up to 0.3, while 1 didn't converge. None of those cells was of lowered density. Some of a site's depth in a hybrid may be a gain of the film's that r²SCAN lacks. The remaining tests were of single hops in such films. At the full cutoff and with opposite finite differences, 12 hops' r²SCAN prefactors moved by 0.08 of a decade (root mean square; 20%), but the harmonic approximation itself wasn't tested. At the same structures, 31 r²SCAN barriers differed in VASP by 0.05 eV (root mean square; 6%). Against the RPA at the same structures, 36 barriers of defects with H were on average 12% lower in r²SCAN, and 7 to 8% in HSE06 and DD-PBE0, while HISS's scattered by 12%. For 24 of bare vacancies, the root mean square difference was 5% in HSE06 and DD-PBE0, 10% in r²SCAN and 14% in HISS.", "lab_check": "For H⁺ in crystalline In₂O₃, HSE06's diffusivity at 450 °C was 6 times the measured one, within our bar of 30 times, but its activation energy was 44% (0.21 eV) too high, which misses our bar of 25%. In amorphous InGaZnO₄, HSE06's diffusivity (a geometric mean of eight cells) was off from four measured ones by a factor of 12 (from the logarithms' root mean square), within the bar of 30, being about 12 times too low at 100 °C and 19 times too high at 400. Its activation energy was 54% (0.44 eV) over the slope through those four, which misses the bar of 25%, and the other methods' were 46 to 68% over. The search was widened after the first comparison, in which HSE06 had a factor of 14 and 61%. The four are from one study, by way of a later paper's figure, of films rich in H whose ratio we took to be 1:1:1, and don't lie on one line: deuterium's slope up to 200 °C is 0.89 eV, and H's from 300 °C is 1.29. In crystalline ZnO, where we set no bar as measured slopes disagree, HSE06's diffusivity at 300 °C was about 85 times two measured ones, which traps may lower. Models of films' anneals and transistors' drift that were built on like calculations have missed their tests against measurements.", "cell": {"name": "cell 6", "atoms": "Ga48 Zn24 O96", "side_Å": 12.84, "film's_density_g/cm³": 5.08, "defects_per_cm³": "5e+20"}, "search": "432 relaxations and 360 tried hops gave 298 minima and 274 saddles that were kept. Of those, 7 sites and 11 tops were converged at 540 eV and kept, which in r²SCAN at 300 °C have 99% of the defect's time and 68% of the resistance. The main ones are given.", "lowest_sites": [{"site": "O 92 (Zn3)", "hydrogen": [{"nearest_O_Å": 0.97, "next_O_Å": 2.34, "between_those_O_Å": 3.22, "nearest_O's_metals": "Zn at 2.00 Å (4 O), Zn at 2.00 Å (4 O), Zn at 2.14 Å (5 O)", "Bader_charge_e": 0.59}], "film's_change": {"furthest_move": "O by 1.50 Å", "move_over_0.5_Å": "3 O and 1 Ga", "bonds_broken": "2 Ga–O", "bonds_made": "1 Ga–O and 1 Zn–O"}, "over_the_lowest_eV": {"r²SCAN": 0.0, "HSE06": 0.0, "DD-PBE0": 0.0, "HISS": 0.0, "HSE06, relaxed": 0.0}, "share_of_the_defect's_time_in_r²SCAN": {"100 °C": "96%", "400 °C": "71%"}}, {"site": "O 92 (Zn3)", "hydrogen": [{"nearest_O_Å": 0.97, "next_O_Å": 2.34, "between_those_O_Å": 2.69, "nearest_O's_metals": "Zn at 1.98 Å (4 O), Zn at 2.01 Å (4 O), Zn at 2.03 Å (5 O)", "Bader_charge_e": 0.6}], "film's_change": {"furthest_move": "O by 0.57 Å", "move_over_0.5_Å": "1 O", "bonds_made": "1 Zn–O"}, "over_the_lowest_eV": {"r²SCAN": 0.13, "HSE06": 0.14, "DD-PBE0": 0.14, "HISS": 0.12, "HSE06, relaxed": 0.14}, "share_of_the_defect's_time_in_r²SCAN": {"100 °C": "1%", "400 °C": "4%"}}], "lowest_way_across_in_r²SCAN": {"steps": 23, "sites": "O 113 (Ga2Zn), O 130 (Ga2), O 92 (Zn3), O 95 (Ga2Zn), O 88 (Ga3), O 159 (Ga2Zn), O 154 (GaZn2), O 166 (GaZn2), O 112 (Ga3), O 100 (Ga2Zn), O 113 (Ga2Zn)"}, "limiting_steps": [{"step": "the proton turns on its O", "top": "a saddle", "sites": ["Ga2Zn2"], "H_moves_Å": 1.81, "film's_change": {"furthest_move": "Zn by 1.18 Å", "move_over_0.5_Å": "1 Zn", "bonds_broken": "1 Zn–O", "bonds_made": "2 Zn–O"}, "hydrogen": [{"nearest_O_Å": 0.972, "next_O_Å": 1.87, "between_those_O_Å": 2.83, "nearest_O's_metals": "Ga at 1.89 Å (4 O), Zn at 1.94 Å (4 O)", "Bader_charge_e": 0.59}], "atoms_within_3.5_Å_of_the_moving_H_xyz": "H 0.00 0.00 0.00; O 0.50 0.79 -0.25; O -0.74 -1.54 0.78; Zn 0.65 -0.89 1.97; Ga -0.78 2.19 -0.19; Ga -0.02 -2.39 -0.73; O 0.12 0.79 2.44; Zn 2.26 0.79 -1.07; O -0.87 -1.37 -2.07; O 1.70 -1.89 -0.89; Ga -0.29 0.30 -2.75; O -1.41 1.56 -1.88; O -2.14 1.73 0.95; Ga -1.66 1.11 2.61; Ga -2.47 -1.67 1.39; O 1.50 0.65 -2.91", "imaginary_wavenumber_cm⁻¹": 60, "over_the_lowest_site_eV": {"r²SCAN": 1.28, "HSE06": 1.29, "DD-PBE0": 1.29, "HISS": 1.26, "HSE06, relaxed": 1.3}, "prefactor_from_r²SCAN's_lowest_site_THz": {"100 °C": 3.6, "200 °C": 4.2, "300 °C": 4.6, "400 °C": 4.8}, "share_of_the_network's_resistance_in_r²SCAN": {"100 °C": "23%", "400 °C": "9%"}}, {"step": "the proton turns on its O", "top": "a saddle", "sites": ["Ga2Zn2"], "H_moves_Å": 1.91, "film's_change": {"furthest_move": "Zn by 1.16 Å", "move_over_0.5_Å": "1 Zn", "bonds_broken": "1 Zn–O", "bonds_made": "1 Zn–O"}, "hydrogen": [{"nearest_O_Å": 0.965, "next_O_Å": 2.09, "between_those_O_Å": 3.01, "nearest_O's_metals": "Ga at 1.89 Å (4 O), Zn at 1.96 Å (4 O)", "Bader_charge_e": 0.57}], "atoms_within_3.5_Å_of_the_moving_H_xyz": "H 0.00 0.00 0.00; O 0.41 0.87 -0.09; O -0.98 -1.60 0.91; Zn 0.33 -0.86 2.11; Ga -1.00 2.12 -0.09; Ga -0.28 -2.44 -0.60; Zn 2.05 0.99 -1.17; O 1.47 -2.02 -0.72; O -0.21 0.83 2.52; O -1.13 -1.46 -1.94; Ga -0.54 0.19 -2.68; O -1.62 1.45 -1.77; O 1.24 0.39 -2.80; O -2.42 1.72 1.01; O 1.93 -1.84 2.07", "imaginary_wavenumber_cm⁻¹": 76, "over_the_lowest_site_eV": {"r²SCAN": 1.32, "HSE06": 1.33, "DD-PBE0": 1.33, "HISS": 1.32, "HSE06, relaxed": 1.33}, "prefactor_from_r²SCAN's_lowest_site_THz": {"100 °C": 13.0, "200 °C": 15.0, "300 °C": 16.0, "400 °C": 17.0}, "share_of_the_network's_resistance_in_r²SCAN": {"100 °C": "20%", "400 °C": "15%"}}, {"step": "the proton moves to another O", "top": "a saddle", "sites": ["Ga2Zn", "Ga2Zn2"], "H_moves_Å": 1.75, "film's_change": {"furthest_move": "O by 0.42 Å"}, "hydrogen": [{"nearest_O_Å": 1.226, "next_O_Å": 1.24, "between_those_O_Å": 2.45, "nearest_O's_metals": "Ga at 1.97 Å (4 O), Zn at 1.99 Å (4 O), Zn at 2.00 Å (4 O)", "Bader_charge_e": 0.62}], "atoms_within_3.5_Å_of_the_moving_H_xyz": "H 0.00 0.00 0.00; O -0.33 1.09 0.47; O 0.30 -1.19 -0.19; Zn -0.40 0.04 2.17; Zn 1.21 1.78 -0.59; Ga -1.41 -1.85 0.06; O 0.32 1.09 -2.18; Ga -1.44 0.78 -2.03; O -2.15 -0.84 -1.31; O -1.92 -1.12 1.67; Ga 1.50 -2.19 -1.17; O 2.87 1.01 0.00; O 1.03 -1.16 2.65; Ga -1.73 2.45 0.63; O -2.47 2.03 -1.08", "imaginary_wavenumber_cm⁻¹": 1037, "over_the_lowest_site_eV": {"r²SCAN": 1.36, "HSE06": 1.39, "DD-PBE0": 1.41, "HISS": 1.43, "HSE06, relaxed": 1.39}, "prefactor_from_r²SCAN's_lowest_site_THz": {"100 °C": 870.0, "200 °C": 330.0, "300 °C": 180.0, "400 °C": 120.0}, "share_of_the_network's_resistance_in_r²SCAN": {"100 °C": "5%", "400 °C": "10%"}, "sets_the_barrier_in": ["DD-PBE0", "HISS"]}, {"step": "the proton turns on its O", "top": "a saddle", "sites": ["Ga2Zn"], "H_moves_Å": 2.21, "film's_change": {"furthest_move": "O by 0.68 Å", "move_over_0.5_Å": "1 O and 1 Zn", "bonds_broken": "1 Ga–O and 1 Zn–O", "bonds_made": "2 Zn–O"}, "hydrogen": [{"nearest_O_Å": 0.963, "next_O_Å": 2.45, "between_those_O_Å": 3.17, "nearest_O's_metals": "Ga at 1.87 Å (4 O), Ga at 1.93 Å (5 O)", "Bader_charge_e": 0.59}], "atoms_within_3.5_Å_of_the_moving_H_xyz": "H 0.00 0.00 0.00; O -0.82 -0.16 0.48; Zn 1.96 0.39 -1.23; Ga -0.96 -1.87 1.23; Ga -1.36 1.42 1.45; O 0.65 1.77 -1.57; O 2.39 0.39 0.76; O 0.70 -2.04 1.95; O 1.34 -1.22 -2.29; O -2.42 1.81 -0.07; O -0.17 0.67 3.09; O -1.40 -3.15 -0.03", "imaginary_wavenumber_cm⁻¹": 413, "over_the_lowest_site_eV": {"r²SCAN": 1.35, "HSE06": 1.39, "DD-PBE0": 1.39, "HISS": 1.4, "HSE06, relaxed": 1.4}, "prefactor_from_r²SCAN's_lowest_site_THz": {"100 °C": 4.6, "200 °C": 4.8, "300 °C": 4.9, "400 °C": 5.0}, "share_of_the_network's_resistance_in_r²SCAN": {"100 °C": "5%", "400 °C": "7%"}, "sets_the_barrier_in": ["r²SCAN", "HSE06", "HSE06, relaxed"]}], "long-range_barrier_eV": {"r²SCAN": 1.35, "HSE06": 1.39, "DD-PBE0": 1.42, "HISS": 1.43, "HSE06, relaxed": 1.4}, "its_range_across_methods": {"eV": 0.07, "percent_of_their_mean": 5}, "that_barrier_plus_the_lowest_site's_formation_energy_eV": {"r²SCAN": 0.86, "HSE06": 1.16, "DD-PBE0": 1.73, "HISS": 1.58, "HSE06, relaxed": 1.18}, "level_(+1/−1)_between_the_lowest_forms,_with_H⁻_alone_at_−1,_from_the_conduction_edge_eV": {"r²SCAN": 0.59, "HSE06": 0.34, "DD-PBE0": -0.23, "HISS": -0.05, "HSE06, relaxed": 0.32}, "that_level_with_the_lower_of_H⁻_and_a_hydroxyl_beside_two_trapped_electrons_eV": {"r²SCAN": 0.36, "HSE06": 0.15, "DD-PBE0": -0.36, "HISS": -0.13, "HSE06, relaxed": 0.13}, "methods_agree_on_that_one's_sign": false, "diffusivity": {"100 °C": {"log10_of_D_in_cm²/s": {"r²SCAN": -18.4, "HSE06": -18.7, "HISS": -19.0, "HSE06, relaxed": -18.8}, "range_in_decades": 0.5, "log10_of_D_at_the_edge": {"r²SCAN": -18.4, "HSE06": -18.7, "DD-PBE0": -28.6, "HISS": -22.6, "HSE06, relaxed": -18.8}, "proton's_over_deuteron's_in_r²SCAN": 2.0}, "200 °C": {"log10_of_D_in_cm²/s": {"r²SCAN": -14.7, "HSE06": -15.0, "HISS": -15.3, "HSE06, relaxed": -15.0}, "range_in_decades": 0.5, "log10_of_D_at_the_edge": {"r²SCAN": -14.7, "HSE06": -15.0, "DD-PBE0": -22.8, "HISS": -18.1, "HSE06, relaxed": -15.0}, "proton's_over_deuteron's_in_r²SCAN": 1.8}, "300 °C": {"log10_of_D_in_cm²/s": {"r²SCAN": -12.4, "HSE06": -12.6, "DD-PBE0": -12.7, "HISS": -12.8, "HSE06, relaxed": -12.6}, "range_in_decades": 0.4, "log10_of_D_at_the_edge": {"r²SCAN": -12.4, "HSE06": -12.6, "HSE06, relaxed": -12.6}, "proton's_over_deuteron's_in_r²SCAN": 1.7}, "400 °C": {"log10_of_D_in_cm²/s": {"r²SCAN": -10.7, "HSE06": -10.9, "DD-PBE0": -11.0, "HISS": -11.1, "HSE06, relaxed": -10.9}, "range_in_decades": 0.4, "log10_of_D_at_the_edge": {"r²SCAN": -10.7, "HSE06": -10.9, "DD-PBE0": -16.3, "HISS": -13.1, "HSE06, relaxed": -10.9}, "proton's_over_deuteron's_in_r²SCAN": 1.6}}, "Arrhenius_fit_of_D": {"activation_energy_eV": {"r²SCAN": 1.28, "HSE06": 1.3, "DD-PBE0": 1.32, "HISS": 1.31, "HSE06, relaxed": 1.3}, "log10_of_D0_in_cm²/s": {"r²SCAN": -1.1, "HSE06": -1.1, "DD-PBE0": -1.2, "HISS": -1.4, "HSE06, relaxed": -1.1}}, "notes": ["The defect was undone at 56 minima of charge +1, and the film gained under 0.05 eV at each."], "run_times": ["rough r²SCAN relaxations of a search, in our DFT code, 62 runs (168 atoms): 39 to 350 s each on 4 vCPUs (AMD EPYC, Intel Xeon).", "rough r²SCAN searches for saddles, from guesses or nudged elastic bands, with their descents, in our DFT code, 360 runs (169 atoms): 104 to 5,014 s each on 4 vCPUs (AMD EPYC, Intel Xeon).", "r²SCAN relaxation and single point, in our DFT code, 7 runs (169 atoms): 144 to 542 s each on 8 vCPUs (AMD EPYC, Intel Xeon).", "single points in HSE06, DD-PBE0, HISS, with the search for lower states, in our DFT code, 18 runs (169 atoms): 39 to 73 s each on one H100.", "HSE06 relaxation and single point, in our DFT code, 7 runs (169 atoms): 22 to 37 s each on one H100.", "the whole cell's rough r²SCAN force constants, by finite differences, in our DFT code, 18 runs (169 atoms): 124 to 182 s each on one H100.", "r²SCAN saddle search and single point, in our DFT code, 11 runs (169 atoms): 175 to 605 s each on 8 vCPUs (AMD EPYC, Intel Xeon).", "HSE06 saddle search and single point, in our DFT code, 11 runs (169 atoms): 25 to 40 s each on one H100.", "the molecule H₂ in each method, in our DFT code (2 atoms): 56 s on one H200."]}